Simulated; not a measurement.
{"series": "Ions by the loss of Cl from CoHₙCl, in the gas", "what_changes": "the number of H ligands, n", "about": "These values are gathered from the members' own records, and the series may have further members that aren't given here. A pair of members is compared in the methods that have both. The methods disagree on it if two put it in opposite orders, each by more than any stated margin, and it's otherwise too close to tell if one is within that margin. Signs are counted likewise. A percentage is null where the mean size is within the margin. Agreement between methods doesn't show that they're right.", "quantities": [{"quantity": "the threshold at 0 K of dissociative attachment, with the electron on what is lost, in eV", "methods_and_checks": ["A threshold is the least energy that an electron has to bring for the parts at rest, with no barrier or resonance calculated, and a negative one means that the step gives out energy. Single points in PySCF, in a triple-zeta basis with diffuse functions (quadruple zeta for CCSD(T)), on ωB97X-D3(BJ) structures, with a shared spin–orbit shift and, unless the value is vertical, zero-point energy. A member may never have been made. Each ion has the lowest form that any start reached. Other isomers weren't searched for, and may lie lower. Thresholds of attachment aren't checked against measurements."], "members": [{"member": "e⁻ + CoCl → Co + Cl⁻", "note": "The double hybrid lies 0.62 eV outside the other functionals' range for this value. Either side may be wrong, as where one determinant describes a species badly. In the reference determinant of CCSD(T), CoCl is a mixture of spins (⟨S²⟩ is 2.62, against 2.00 for a pure triplet), which makes CCSD(T) and B2GP-PLYP-D3(BJ) less sure. Its own record has more doubts.", "ωB97M-V": 0.57, "PBE0-D3(BJ)": 0.36, "r²SCAN-D4": 0.39, "B2GP-PLYP-D3(BJ)": -0.27, "CCSD(T)": 0.42}, {"member": "e⁻ + CoHCl → CoH + Cl⁻", "note": "In the reference determinant of CCSD(T), CoH is a mixture of spins (⟨S²⟩ is 2.36, against 2.00 for a pure triplet), which makes CCSD(T) and B2GP-PLYP-D3(BJ) less sure. In B2GP-PLYP-D3(BJ), CoH slid away from the electronic state that it started in.", "ωB97M-V": 0.34, "PBE0-D3(BJ)": 0.51, "r²SCAN-D4": 0.39, "B2GP-PLYP-D3(BJ)": 0.95, "CCSD(T)": 0.58}, {"member": "e⁻ + CoH2Cl → CoH2 + Cl⁻", "note": "The methods disagree on the spin of CoH2Cl: the quintet is lower in PBE0-D3(BJ), by up to 0.13 eV. The relaxed CoH2Cl is taken as the singlet in every method. ωB97M-V is 0.40 eV from CCSD(T) for this value, so the main value is unsure. Its own record has more doubts.", "ωB97M-V": -1.31, "PBE0-D3(BJ)": -1.4, "r²SCAN-D4": -0.71, "B2GP-PLYP-D3(BJ)": -1.03, "CCSD(T)": -0.91}], "agreement": {"margin": 0.05, "all methods": {"on_each_member's_sign": {"agree": 2, "disagree": 1}, "on_each_pair's_order": {"agree": 2, "disagree": 1}}, "PBE0-D3(BJ) against ωB97M-V": {"on_each_member's_sign": {"agree": 3, "disagree": 0}, "on_each_pair's_order": {"agree": 2, "disagree": 1}, "mean_difference": -0.0433, "mean_absolute_difference_as_percent_of_the_mean_size": 21.2, "mean_absolute_difference_in_changes_between_members_as_percent_of_their_mean_size": 20.2}, "r²SCAN-D4 against ωB97M-V": {"on_each_member's_sign": {"agree": 3, "disagree": 0}, "on_each_pair's_order": {"agree": 2, "disagree": 0, "too_close_to_tell": 1}, "mean_difference": 0.157, "mean_absolute_difference_as_percent_of_the_mean_size": 37.4, "mean_absolute_difference_in_changes_between_members_as_percent_of_their_mean_size": 41.5}, "B2GP-PLYP-D3(BJ) against ωB97M-V": {"on_each_member's_sign": {"agree": 2, "disagree": 1}, "on_each_pair's_order": {"agree": 2, "disagree": 1}, "mean_difference": 0.0167, "mean_absolute_difference_as_percent_of_the_mean_size": 77.9, "mean_absolute_difference_in_changes_between_members_as_percent_of_their_mean_size": 77.1}, "CCSD(T) against ωB97M-V": {"on_each_member's_sign": {"agree": 3, "disagree": 0}, "on_each_pair's_order": {"agree": 2, "disagree": 1}, "mean_difference": 0.163, "mean_absolute_difference_as_percent_of_the_mean_size": 35.6, "mean_absolute_difference_in_changes_between_members_as_percent_of_their_mean_size": 29.3}}}, {"quantity": "the threshold at 0 K of dissociative ionisation, in eV", "methods_and_checks": ["A threshold is the least energy that an electron has to bring for the parts at rest, with no barrier or resonance calculated, and a negative one means that the step gives out energy. Single points in PySCF, in a triple-zeta basis with diffuse functions (quadruple zeta for CCSD(T)), on ωB97X-D3(BJ) structures, with a shared spin–orbit shift and, unless the value is vertical, zero-point energy. A member may never have been made. Each ion has the lowest form that any start reached. Other isomers weren't searched for, and may lie lower. The check that follows covers only the members that are marked as within it. On 16 measured thresholds of dissociative ionisation (of halomethanes, three hydrides and three carbonyls), ωB97M-V is off by a mean of 0.25 eV (2.1%), which passes the limit of 3% that was set beforehand, as do its trends."], "members": [{"member": "e⁻ + CoCl → Co⁺ + Cl + 2 e⁻", "note": "The double hybrid lies 0.75 eV outside the other functionals' range for this value. Either side may be wrong, as where one determinant describes a species badly. In the reference determinant of CCSD(T), CoCl is a mixture of spins (⟨S²⟩ is 2.62, against 2.00 for a pure triplet), which makes CCSD(T) and B2GP-PLYP-D3(BJ) less sure. Its own record has more doubts.", "ωB97M-V": 11.41, "PBE0-D3(BJ)": 11.5, "r²SCAN-D4": 11.94, "B2GP-PLYP-D3(BJ)": 10.66, "CCSD(T)": 11.34}, {"member": "e⁻ + CoHCl → CoH⁺ + Cl + 2 e⁻", "ωB97M-V": 12.0, "PBE0-D3(BJ)": 11.99, "r²SCAN-D4": 12.15, "B2GP-PLYP-D3(BJ)": 11.96, "CCSD(T)": 12.01}, {"member": "e⁻ + CoH2Cl → CoH2⁺ (rearranged) + Cl + 2 e⁻", "note": "CoH2⁺ has 1 new H–H contact at a bonding distance (0.79 Å). So this value isn't comparable with an intact ion's. The methods disagree on the spin of CoH2Cl: the quintet is lower in PBE0-D3(BJ), by up to 0.13 eV. The relaxed CoH2Cl is taken as the singlet in every method. ωB97M-V is 0.48 eV from CCSD(T) for this value, so the main value is unsure. Its own record has more doubts.", "ωB97M-V": 9.6, "PBE0-D3(BJ)": 9.55, "r²SCAN-D4": 10.39, "B2GP-PLYP-D3(BJ)": 9.55, "CCSD(T)": 10.08}], "agreement": {"margin": 0.05, "all methods": {"on_each_member's_sign": {"agree": 3, "disagree": 0}, "on_each_pair's_order": {"agree": 3, "disagree": 0}}, "PBE0-D3(BJ) against ωB97M-V": {"on_each_member's_sign": {"agree": 3, "disagree": 0}, "on_each_pair's_order": {"agree": 3, "disagree": 0}, "mean_difference": 0.01, "mean_absolute_difference_as_percent_of_the_mean_size": 0.5, "mean_absolute_difference_in_changes_between_members_as_percent_of_their_mean_size": 5.8}, "r²SCAN-D4 against ωB97M-V": {"on_each_member's_sign": {"agree": 3, "disagree": 0}, "on_each_pair's_order": {"agree": 3, "disagree": 0}, "mean_difference": 0.49, "mean_absolute_difference_as_percent_of_the_mean_size": 4.5, "mean_absolute_difference_in_changes_between_members_as_percent_of_their_mean_size": 26.7}, "B2GP-PLYP-D3(BJ) against ωB97M-V": {"on_each_member's_sign": {"agree": 3, "disagree": 0}, "on_each_pair's_order": {"agree": 3, "disagree": 0}, "mean_difference": -0.28, "mean_absolute_difference_as_percent_of_the_mean_size": 2.5, "mean_absolute_difference_in_changes_between_members_as_percent_of_their_mean_size": 29.6}, "CCSD(T) against ωB97M-V": {"on_each_member's_sign": {"agree": 3, "disagree": 0}, "on_each_pair's_order": {"agree": 3, "disagree": 0}, "mean_difference": 0.14, "mean_absolute_difference_as_percent_of_the_mean_size": 1.7, "mean_absolute_difference_in_changes_between_members_as_percent_of_their_mean_size": 22.9}}}, {"quantity": "the threshold at 0 K of dissociative attachment, with the electron on what remains, in eV", "methods_and_checks": ["A threshold is the least energy that an electron has to bring for the parts at rest, with no barrier or resonance calculated, and a negative one means that the step gives out energy. Single points in PySCF, in a triple-zeta basis with diffuse functions (quadruple zeta for CCSD(T)), on ωB97X-D3(BJ) structures, with a shared spin–orbit shift and, unless the value is vertical, zero-point energy. A member may never have been made. Each ion has the lowest form that any start reached. Other isomers weren't searched for, and may lie lower. Thresholds of attachment aren't checked against measurements."], "members": [{"member": "e⁻ + CoCl → Co⁻ + Cl", "note": "The double hybrid lies 0.63 eV outside the other functionals' range for this value. Either side may be wrong, as where one determinant describes a species badly. In the reference determinant of CCSD(T), CoCl is a mixture of spins (⟨S²⟩ is 2.62, against 2.00 for a pure triplet), which makes CCSD(T) and B2GP-PLYP-D3(BJ) less sure. Its own record has more doubts.", "ωB97M-V": 3.16, "PBE0-D3(BJ)": 3.01, "r²SCAN-D4": 3.05, "B2GP-PLYP-D3(BJ)": 2.37, "CCSD(T)": 2.88}, {"member": "e⁻ + CoHCl → CoH⁻ + Cl", "note": "The methods disagree on the spin of CoH⁻: the doublet is lower in B2GP-PLYP-D3(BJ), by up to 0.23 eV. The relaxed CoH⁻ is taken as the quartet in every method.", "ωB97M-V": 3.43, "PBE0-D3(BJ)": 3.39, "r²SCAN-D4": 3.21, "B2GP-PLYP-D3(BJ)": 3.76, "CCSD(T)": 3.46}, {"member": "e⁻ + CoH2Cl → CoH2⁻ + Cl", "note": "The methods disagree on the spin of CoH2Cl: the quintet is lower in PBE0-D3(BJ), by up to 0.13 eV. The relaxed CoH2Cl is taken as the singlet in every method. ωB97M-V is 0.43 eV from CCSD(T) for this value, so the main value is unsure. Its own record has more doubts.", "ωB97M-V": 0.81, "PBE0-D3(BJ)": 0.76, "r²SCAN-D4": 1.2, "B2GP-PLYP-D3(BJ)": 0.9, "CCSD(T)": 1.24}], "agreement": {"margin": 0.05, "all methods": {"on_each_member's_sign": {"agree": 3, "disagree": 0}, "on_each_pair's_order": {"agree": 3, "disagree": 0}}, "PBE0-D3(BJ) against ωB97M-V": {"on_each_member's_sign": {"agree": 3, "disagree": 0}, "on_each_pair's_order": {"agree": 3, "disagree": 0}, "mean_difference": -0.08, "mean_absolute_difference_as_percent_of_the_mean_size": 3.2, "mean_absolute_difference_in_changes_between_members_as_percent_of_their_mean_size": 4.2}, "r²SCAN-D4 against ωB97M-V": {"on_each_member's_sign": {"agree": 3, "disagree": 0}, "on_each_pair's_order": {"agree": 3, "disagree": 0}, "mean_difference": 0.02, "mean_absolute_difference_as_percent_of_the_mean_size": 9.7, "mean_absolute_difference_in_changes_between_members_as_percent_of_their_mean_size": 23.3}, "B2GP-PLYP-D3(BJ) against ωB97M-V": {"on_each_member's_sign": {"agree": 3, "disagree": 0}, "on_each_pair's_order": {"agree": 3, "disagree": 0}, "mean_difference": -0.123, "mean_absolute_difference_as_percent_of_the_mean_size": 16.4, "mean_absolute_difference_in_changes_between_members_as_percent_of_their_mean_size": 42.7}, "CCSD(T) against ωB97M-V": {"on_each_member's_sign": {"agree": 3, "disagree": 0}, "on_each_pair's_order": {"agree": 3, "disagree": 0}, "mean_difference": 0.06, "mean_absolute_difference_as_percent_of_the_mean_size": 10.0, "mean_absolute_difference_in_changes_between_members_as_percent_of_their_mean_size": 27.1}}}]}